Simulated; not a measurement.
{"formula": "Pd3Ga", "space_group": "I4/mcm", "property": "relaxed structure and formation energy", "method": {"name": "r²SCAN", "program": "dft", "known_error": "On alloys and other crystals with few anions or none in our tests, it missed measured formation enthalpies by 0.05 eV per atom and volumes by 1.5% on average. Its competing phases and elements may have used any of our builds. Put on one zero, their energies agreed within 0.13 meV per atom in nine of ten, but about one magnetic run in fifty ended in another state."}, "notes": ["A learned potential took the relaxation's first steps, and DFT finished it. No distortion of lower symmetry was looked for, except any that an order of spins or orbitals brings, so the crystal may be unstable against one.", "The hull is built from a list of measured and predicted phases of these elements, in the same method. Most of those were relaxed by a learned potential and then loosely by DFT, which in a few left the potential's cell as it was.", "In our tests the cohesive energies of 22 transition metals missed by 0.4 eV per atom on average, and a compound carries its elements' errors in proportion.", "The states at the Fermi level are averaged over about 0.1 eV.", "A label such as Pd1 counts that element's sites, in the structure's order.", "The formation energy is relative to fcc Pd (ferromagnetic in r²SCAN, unlike the real metal; the moments lower that metal by about 10 meV per Pd atom) and α-Ga."], "structure": {"cell": {"a": 5.368, "c": 8.188}, "sites": [["Pd", "4a", 0, 0, 0.25], ["Pd", "8h", 0.1938, 0.6938, 0], ["Ga", "4b", 0, 0.5, 0.25]], "relaxed_in": "r²SCAN", "before_relaxation": {"source": "a calculated one from the Alexandria database", "space_group": "I4/mcm", "cell": {"a": 5.414, "c": 8.279}, "sites": [["Pd", "4a", 0, 0, 0.25], ["Pd", "8h", 0.1948, 0.6948, 0], ["Ga", "4b", 0, 0.5, 0.25]]}}, "values": {"formation_energy_eV_per_atom": -0.491, "energy_above_hull_meV_per_atom": 15, "cohesive_energy_eV_per_atom": 4.28, "band_gap_eV": 0.0, "states_at_fermi_level_per_eV_per_atom": 0.5, "unenhanced_sommerfeld_coefficient_mJ_per_K2_per_mol_of_atoms": 1.18, "density_g_per_cm3": 10.95, "volume_Å3_per_atom": 14.75, "magnetic_order": "none", "dimensions_of_bonding": 3, "is_polar": false, "nearest_neighbours_Å": {"Pd–Ga": 2.52}, "neighbours": {"Pd1": "4 Ga at 2.68 Å and 8 Pd at 2.82 Å [distorted cuboctahedron]", "Pd2": "4 Ga (2 at 2.52 and 2 at 3.10 Å) and 9 Pd (4 at 2.75, 4 at 2.82 and 1 at 2.94 Å)", "Ga": "12 Pd (4 at 2.52, 4 at 2.68 and 4 at 3.10 Å) [distorted cuboctahedron]"}, "shortest_distances_of_other_pairs_Å": {"Ga–Ga": 3.8}, "lowest_mixture_of_other_formulas": [{"formula": "Pd13Ga5", "space_group": "C2/m", "share_of_atoms": 0.75, "formation_energy_eV_per_atom": -0.558, "structure_is_from": "the Materials Project"}, {"formula": "Pd5Ga", "space_group": "Pnma", "share_of_atoms": 0.25, "formation_energy_eV_per_atom": -0.351, "structure_is_by_analogy": true}], "energy_above_that_mixture_meV_per_atom": 15}, "notes_on_the_results": {"notes": ["Another structure of this formula, one built by analogy with a form of Pt₃Ga, in space group P4/mbm, lies 1 meV per atom below the crystal, which counts as a tie, and has nearly the same volume.", "The relaxed crystal is itself among the listed phases, one built by analogy with a form of Pt₃Ga.", "No lower state came from starting with parallel spins."]}, "run_times": {"relaxation_and_ground_state": ["The learned potential PET-MAD, first guess at the structure, which DFT may not use (8 atoms): 13 s on 4 vCPUs (AMD EPYC).", "r²SCAN single point, 5 runs (8 atoms): from 7 s (75 k-points, spin-polarised) to 12 s (9×9×9 k-mesh) on 4 vCPUs (AMD EPYC), summing to 48 s.", "r²SCAN relaxation (8 atoms, 7×7×7 k-mesh, 5 steps): 14 s on 4 vCPUs (AMD EPYC).", "r²SCAN single point with band energies (8 atoms, 432 k-points, bands at 163 k-points): 16 s on 4 vCPUs (AMD EPYC).", "Together these used 6.1 vCPU-minutes."]}}